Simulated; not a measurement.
{"formula": "CsGeB3O7", "space_group": "Pna2_1", "property": "a U for most anions' p and metals' d shells, and the gap", "method": {"name": "ACBN0, starting from the crystal as relaxed in r²SCAN", "program": "Octopus 16.4; Quantum ESPRESSO 7.5", "run_in": "PBEsol+U by ACBN0", "as_run": ["Octopus calculated a U, less its J, for each shell below, from its own orbitals and occupations by ACBN0, self-consistently in PBEsol, without spin or spin–orbit coupling and with no atom moved."], "by_quantity": ["band gap: PBEsol with ACBN0's U's"], "in_general": "ACBN0 gives most anions' p shells and most metals' filled or filling d shells a U, from their Hartree–Fock energy, self-consistently in PBEsol without spin–orbit coupling. Its orbitals aren't orthogonalised, which can change gaps by 1 eV. A magnet starts from its ground state's order, and its orbitals' states aren't searched. On 67 crystals, four magnetic, our tests missed measured gaps by 0.5 eV on average, and by up to 2.4. Octopus calculates the U's and the bands, and Quantum ESPRESSO checks the gap with the same U's. Our own scripts read the gaps from them."}, "notes": ["Octopus calculated a U, less its J, for each shell below, from its own orbitals and occupations by ACBN0, self-consistently in PBEsol, without spin or spin–orbit coupling and with no atom moved.", "The band edges were sought on the k-mesh, and at the ground state's own edges and nearest valleys."], "structure": {"cell": {"a": 9.58, "b": 9.855, "c": 7.018}, "sites": [["Cs", "4a", 0.0035, 0.1723, 0], ["Ge", "4a", 0.2275, 0.3891, 0.4876], ["B", "4a", 0.0411, 0.718, 0.9531], ["B", "4a", 0.1517, 0.5644, 0.1919], ["B", "4a", 0.1733, 0.509, 0.8612], ["O", "4a", 0.0744, 0.6741, 0.1477], ["O", "4a", 0.0932, 0.6159, 0.8129], ["O", "4a", 0.1043, 0.8507, 0.9147], ["O", "4a", 0.1095, 0.2625, 0.4307], ["O", "4a", 0.1856, 0.5459, 0.3802], ["O", "4a", 0.1997, 0.4767, 0.0523], ["O", "4a", 0.2356, 0.4222, 0.7346]], "relaxed_in": "r²SCAN", "starting_structure": "a measured one from the Crystallography Open Database"}, "values": {"band_gap_by_ACBN0_in_eV": 7.22, "mean_U_of_the_most_electronegative_anion's_p_shell_by_ACBN0_in_eV": 7.3}, "notes_on_the_results": {"notes": ["Hubbard U: Ge 3d 20.53, O1 2p 7.22, O2 2p 7.29, O3 2p 7.28, O4 2p 7.39, O5 2p 7.27, O6 2p 7.41 and O7 2p 7.39 eV. No other shell gets one. A state counts towards a U by its share on that shell, so the U is smaller, often by half, where the shell's band mixes with another.", "Band gap: those U's give 7.22 eV (Quantum ESPRESSO, which checks it, gives 7.25 eV). It is direct. In plain PBEsol, on the same structure, the gap is 4.81 eV."]}, "run_times": {"this_calculation": ["Octopus, PBEsol ACBN0 self-consistent DFT+U ground state with a second run without U (48 atoms, 2×2×2 k-mesh, 42×56×58 real-space grid): 2.7 h on 32 vCPUs (AMD EPYC)."]}}